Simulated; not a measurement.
{"subject": "A step of wet etching: the Si–C bond of Si(OH)F₂–CH₃, attacked in water by water, with 3 further water molecules", "context": "The cluster is a free molecule that stands for one site of a low-k organosilicate, with no lattice to hold it. The etchant is met in rinses and every aqueous bath. Clusters and etchants are crossed systematically, so this needn't be a workable etch, and one step's rate isn't a film's etch rate.", "cluster_smiles": "O[Si:1](F)(F)[CH3:2]", "etchant_smiles": "[OH2:3]", "numbered_atoms": "1 is the centre, 2 leaves it, and 3 or an atom like it attacks. Protons on N, O, S and halogens are free to move, so the names are of the starting forms.", "total_charge": 0, "method": {"search": "A learned potential (OrbMol-v2), with a correction for the solvent that we fitted to DFT, searched at random for the complexes, intermediates and saddles, with protons passing directly or by way of the other molecules. It kept only paths on which the named etchant breaks the named bond, though a water may bind the centre too, and which leave the cluster's other bonds whole. So an attack by another of the molecules, on another bond or on a capping group may be faster. Most of that search ran on a quicker network that we taught to copy the potential, which then refined the lowest. All structures are closed shells, so no path by way of radicals, or of the solid's own electrons and holes, was searched.", "structures_and_vibrations": "B3LYP-D4 in PySCF, in a C-PCM continuum of water with SMD's radii (but at least 2 Å for metals), then converged the lowest candidates, followed each saddle downhill to both its ends by relaxations in short steps, and gave the vibrations, by differences of its forces. Its basis is def2-SVP on H to F, and def2-TZVP on heavier atoms without the main groups' f functions, with diffuse functions on N, chalcogens and halogens. Every structure, vibration and energy here is from DFT or beyond. ", "energies": "Final energies are single points by PySCF, in the def2-TZVPD basis with density fitting, in SMD's continuum of water at 25 °C, with SMD18's radii for Br and I and at least 2 Å for each metal. Elements past Kr have def2's scalar-relativistic core potentials, and there is no other relativity, no spin–orbit coupling and no counterpoise correction. The second continuum is C-PCM, with 1.2 times the van der Waals radii (1.32 Å for H, and at least 2.4 Å for metals) and no surface tensions. The values in a vacuum are on the same structures. There most ions with two or more negative charges don't bind their last electrons, which only the basis holds in. CCSD(T) is a composite estimate of its basis limit in a vacuum, with ωB97M-V's solvation energy added: Hartree–Fock in quadruple zeta, MP2's correlation extrapolated from triple and quadruple zeta (both by PySCF), and Psi4's DLPNO-CCSD(T) less its local MP2 in triple zeta, with its normal cut-offs, but for a tight one on pairs and looser ones on triples. The bases are jun-cc-pV(n+d)Z for H, B to F and Al to Cl, cc-pwCVnZ for the d block, and aug-cc-pwCVnZ less its highest diffuse shell for the heavier p block, with core potentials from Cu on. The d block's outer cores and the heavier p block's d shells are correlated, and other cores are frozen. On 14 small reactions of ours, the local approximation was 0.014 eV (0.6% of their mean size) from canonical CCSD(T) on average, and at most 0.04 eV (3%), and bound every complex a little too weakly.", "charges_and_bond_orders": "Charges, Wiberg's bond orders (both in intrinsic atomic orbitals) and frontier levels are ωB97M-V's in SMD. Atoms are numbered by their lines in that point's own structure, and angles are in degrees.", "free_energies": "A free energy adds to each method's energy the zero-point and thermal terms of a rigid rotor and harmonic oscillator, with Grimme's free-rotor entropy for soft modes, at 1 mol/L. Each state is the lowest arrangement that was found for it, with no symmetry number or entropy of conformers, so values are for one bond. Changes of conformer and of hydrogen bonds, the moves of protons away from an intermediate's centre or within the reactants' and products' complexes, and a metal's uptake of water are all taken to be fast.", "barriers_and_rates": "The barrier is the largest rise in free energy along the path, from the separate reactants, their complex, or any intermediate that is reached before that rise's top. B3LYP-D4, with estimated thermal terms, judges which minima off the path are so reached. But where such a minimum seemed deep enough to raise the barrier, and its way in lay within about 30 kJ/mol of that top, ωB97M-V at 25 °C settles it for all methods. Every method's barrier is along the path that is lowest by ωB97M-V, which needn't be its own lowest. Rates are Eyring's, with no tunnelling or recrossing. The continuum is that of pure water at 25 °C at every temperature, which is a rough stand-in for a hot or concentrated bath, and its own entropy is counted in the energy. Bringing molecules together costs a gas's entropy here, so a barrier from the separate reactants probably grows too fast with temperature, by roughly 15 kJ/mol in 100 K, and these rates give no reliable activation energy."}, "known_errors": "These calculations missed their check against measurements, in every method. On 31 measured rates of molecules in water, ωB97M-V's barriers are 13 kJ/mol (17%) off on average, which is over a hundredfold in rate. It orders 49 of 53 clearly different pairs of molecules' rates rightly, but its differences are about as far off as the measured ones are large. Against 19 etch rates of Si, Ge and their compounds, each taken as one site's barrier, it's 27 kJ/mol (30%) off, and orders only 16 of 21 clear pairs rightly, so it doesn't predict selectivities. Its 22 activation energies are 30 kJ/mol (51%) too low on average. No molecule tested an oxidation, fluoride's attack on Si, or any bond of Si or Ge but Si–O, and nothing tested HfO₂, ZrO₂, a low-k film or any III–V compound but AlN. In our own tests, three new searches in place of the one, with an earlier and less thorough way of following them up, moved 102 barriers by 4 kJ/mol (6%) on average, 13 of them by over 10, and by at most 26. Converging and vibrating the structures again in a triple-zeta basis on every atom moved 21 smaller cases' barriers by 1.2 kJ/mol (1.4%) on average, and by at most 4. The forces leave out the grid's response. Adding it, on a finer grid, moved 34 structures' free energies by 0.3 kJ/mol on average (0.4% of a typical barrier), and by at most 3.", "separate_reactants": {"about": "The zero of every level is the cluster alone at 1 mol/L, and the etchant together with its waters at 13.8 mol/L, which is pure water's 55.3 shared among such clusters, each in the continuum.", "cluster": {"centre": "Si2", "centre's_charge": 1.98, "centre's_neighbours": [{"atoms": "Si2–C1", "group": "CH₃, which leaves", "length_ang": 1.822, "bond_order": 0.84, "charge": -0.96}, {"atoms": "Si2–O3", "group": "OH", "length_ang": 1.622, "bond_order": 0.8, "charge": -0.91, "hydrogen_bonds_accepted": 0, "angle_from_the_leaving_atom": 112}, {"atoms": "Si2–F4", "group": "F", "length_ang": 1.613, "bond_order": 0.63, "charge": -0.59, "hydrogen_bonds_accepted": 0, "angle_from_the_leaving_atom": 112}, {"atoms": "Si2–F5", "group": "F", "length_ang": 1.613, "bond_order": 0.63, "charge": -0.59, "hydrogen_bonds_accepted": 0, "angle_from_the_leaving_atom": 112}], "highest_filled_eV": -12.235, "lowest_empty_eV": 0.772}, "etchant_with_its_waters": {"molecules": "4 H₂O", "highest_filled_eV": -11.552}}, "mechanism": "associative: the centre takes a new group, and the bond breaks afterwards", "lowest_path_found": [{"point": "the reactants' complex", "molecules": "SiCH₄OF₂ + 4 H₂O", "free_energy_at_25_C_kJ_per_mol": {"ωB97M-V": 17.3, "PBE0-D3(BJ)": 12.3, "r²SCAN-D4": 11.4, "LC-ωPBE-D3(BJ)": 16.3, "CCSD(T)": 19.2, "ωB97M-V in C-PCM": 18.9}, "energy_without_thermal_terms_by_ωB97M-V_kJ_per_mol": -27.3, "centre": "Si2", "centre's_charge": 1.96, "centre's_neighbours": [{"atoms": "Si2–C5", "group": "CH₃, which leaves", "length_ang": 1.827, "bond_order": 0.82, "charge": -0.96}, {"atoms": "Si2–O1", "group": "OH", "length_ang": 1.616, "bond_order": 0.8, "charge": -0.92, "hydrogen_bonds_accepted": 1, "angle_from_the_leaving_atom": 117}, {"atoms": "Si2–F3", "group": "F", "length_ang": 1.613, "bond_order": 0.63, "charge": -0.59, "hydrogen_bonds_accepted": 0, "angle_from_the_leaving_atom": 111}, {"atoms": "Si2–F4", "group": "F", "length_ang": 1.616, "bond_order": 0.63, "charge": -0.59, "hydrogen_bonds_accepted": 0, "angle_from_the_leaving_atom": 110}]}, {"point": "saddle 1", "what": "Between the two ends of its descents, Si2–O8 forms.", "unstable_mode_per_cm": "61i", "that_mode_mostly_changes": ["Si2–O8"], "free_energy_at_25_C_kJ_per_mol": {"ωB97M-V": 42.3, "PBE0-D3(BJ)": 47.8, "r²SCAN-D4": 42.9, "LC-ωPBE-D3(BJ)": 48.9, "CCSD(T)": 45.0, "ωB97M-V in C-PCM": 43.5}, "energy_without_thermal_terms_by_ωB97M-V_kJ_per_mol": -4.0, "centre": "Si2", "centre's_charge": 1.94, "centre's_neighbours": [{"atoms": "Si2–C5", "group": "CH₃, which leaves", "length_ang": 1.833, "bond_order": 0.84, "charge": -0.94}, {"atoms": "Si2–O1", "group": "OH", "length_ang": 1.642, "bond_order": 0.75, "charge": -0.88, "hydrogen_bonds_accepted": 1, "angle_from_the_leaving_atom": 118}, {"atoms": "Si2–F3", "group": "F", "length_ang": 1.634, "bond_order": 0.6, "charge": -0.6, "hydrogen_bonds_accepted": 0, "angle_from_the_leaving_atom": 106}, {"atoms": "Si2–F4", "group": "F", "length_ang": 1.612, "bond_order": 0.63, "charge": -0.58, "hydrogen_bonds_accepted": 0, "angle_from_the_leaving_atom": 116}, {"atoms": "Si2–O8", "group": "OH₂", "length_ang": 2.663, "bond_order": 0.1, "charge": -0.8, "hydrogen_bonds_accepted": 0, "angle_from_the_leaving_atom": 78}]}, {"point": "intermediate 1", "what": "an adduct", "molecules": "SiCH₆O₂F₂ + 3 H₂O", "free_energy_at_25_C_kJ_per_mol": {"ωB97M-V": 39.6, "PBE0-D3(BJ)": 42.7, "r²SCAN-D4": 36.8, "LC-ωPBE-D3(BJ)": 42.9, "CCSD(T)": 44.0, "ωB97M-V in C-PCM": 40.9}, "energy_without_thermal_terms_by_ωB97M-V_kJ_per_mol": -16.6, "centre": "Si2", "centre's_charge": 1.89, "centre's_neighbours": [{"atoms": "Si2–C5", "group": "CH₃, which leaves", "length_ang": 1.857, "bond_order": 0.79, "charge": -0.94}, {"atoms": "Si2–O1", "group": "OH", "length_ang": 1.675, "bond_order": 0.7, "charge": -0.88, "hydrogen_bonds_accepted": 1, "angle_from_the_leaving_atom": 122}, {"atoms": "Si2–F3", "group": "F", "length_ang": 1.697, "bond_order": 0.52, "charge": -0.65, "hydrogen_bonds_accepted": 0, "angle_from_the_leaving_atom": 97}, {"atoms": "Si2–F4", "group": "F", "length_ang": 1.641, "bond_order": 0.6, "charge": -0.6, "hydrogen_bonds_accepted": 0, "angle_from_the_leaving_atom": 120}, {"atoms": "Si2–O8", "group": "OH₂", "length_ang": 1.952, "bond_order": 0.37, "charge": -0.72, "hydrogen_bonds_accepted": 0, "angle_from_the_leaving_atom": 89}]}, {"point": "saddle 2", "what": "Between the two ends of its descents, Si2–C5 breaks, H17 moves from O6 to C5 and H18 moves from O7 to O6.", "unstable_mode_per_cm": "1254i", "that_mode_mostly_changes": ["O6–H17", "C5–H17"], "free_energy_at_25_C_kJ_per_mol": {"ωB97M-V": 164.6, "PBE0-D3(BJ)": 159.9, "r²SCAN-D4": 145.6, "LC-ωPBE-D3(BJ)": 162.3, "CCSD(T)": 177.2, "ωB97M-V in C-PCM": 174.2}, "energy_without_thermal_terms_by_ωB97M-V_kJ_per_mol": 118.9, "centre": "Si2", "centre's_charge": 1.92, "centre's_neighbours": [{"atoms": "Si2–C5", "group": "CH₄, which leaves", "length_ang": 2.05, "bond_order": 0.44, "charge": -0.9}, {"atoms": "Si2–O1", "group": "OH", "length_ang": 1.67, "bond_order": 0.72, "charge": -0.92, "hydrogen_bonds_accepted": 0, "angle_from_the_leaving_atom": 115}, {"atoms": "Si2–F3", "group": "F", "length_ang": 1.685, "bond_order": 0.51, "charge": -0.65, "hydrogen_bonds_accepted": 0, "angle_from_the_leaving_atom": 86}, {"atoms": "Si2–F4", "group": "F", "length_ang": 1.707, "bond_order": 0.5, "charge": -0.65, "hydrogen_bonds_accepted": 0, "angle_from_the_leaving_atom": 85}, {"atoms": "Si2–O7", "group": "OH", "length_ang": 1.656, "bond_order": 0.75, "charge": -0.92, "hydrogen_bonds_accepted": 0, "angle_from_the_leaving_atom": 126}], "other_changing_bonds": [{"atoms": "C5–H17", "length_ang": 1.341, "bond_order": 0.44}, {"atoms": "O6–H17", "length_ang": 1.306, "bond_order": 0.34}]}, {"point": "the products' complex", "molecules": "SiH₂O₂F₂ + CH₄ + 3 H₂O", "free_energy_at_25_C_kJ_per_mol": {"ωB97M-V": -72.3, "PBE0-D3(BJ)": -70.0, "r²SCAN-D4": -80.1, "LC-ωPBE-D3(BJ)": -68.9, "CCSD(T)": -75.1, "ωB97M-V in C-PCM": -72.7}, "energy_without_thermal_terms_by_ωB97M-V_kJ_per_mol": -107.2, "centre": "Si2", "centre's_charge": 2.05, "centre's_neighbours": [{"atoms": "Si2–C5", "group": "CH₄, which leaves", "length_ang": 3.843, "bond_order": 0, "charge": -0.67}, {"atoms": "Si2–O1", "group": "OH", "length_ang": 1.598, "bond_order": 0.83, "charge": -0.95, "hydrogen_bonds_accepted": 0}, {"atoms": "Si2–F3", "group": "F", "length_ang": 1.605, "bond_order": 0.62, "charge": -0.59, "hydrogen_bonds_accepted": 0}, {"atoms": "Si2–F4", "group": "F", "length_ang": 1.606, "bond_order": 0.62, "charge": -0.59, "hydrogen_bonds_accepted": 0}, {"atoms": "Si2–O6", "group": "OH", "length_ang": 1.603, "bond_order": 0.82, "charge": -0.93, "hydrogen_bonds_accepted": 0}], "imaginary_modes_counted_as_real_per_cm": ["4i"]}], "barrier": {"at_25_C_kJ_per_mol": {"ωB97M-V": 164.6, "PBE0-D3(BJ)": 159.9, "r²SCAN-D4": 145.6, "LC-ωPBE-D3(BJ)": 162.3, "CCSD(T)": 177.2, "ωB97M-V in C-PCM": 174.2}, "range_over_the_methods_kJ_per_mol": 31.6, "that_range_as_percent_of_ωB97M-V's_barrier": 19, "by_ωB97M-V_it_runs": "from the separate reactants to saddle 2", "its_parts_by_ωB97M-V_kJ_per_mol": {"energy_in_a_vacuum": 174.7, "the_continuum": -55.8, "zero_point_energy": 0.0, "thermal_enthalpy": -2.7, "minus_T_times_entropy": 48.4}, "the_same_rise_by_the_structures'_B3LYP-D4_kJ_per_mol": 173.2}, "rates": [{"celsius": 25, "barrier_by_ωB97M-V_kJ_per_mol": 164.6, "log10_of_the_rate_per_second_in_pure_water": {"ωB97M-V": -16.0, "PBE0-D3(BJ)": -15.2, "r²SCAN-D4": -12.7, "LC-ωPBE-D3(BJ)": -15.6, "CCSD(T)": -18.2, "ωB97M-V in C-PCM": -17.7}}, {"celsius": 80, "barrier_by_ωB97M-V_kJ_per_mol": 174.0, "log10_of_the_rate_per_second_in_pure_water": {"ωB97M-V": -12.9, "PBE0-D3(BJ)": -12.2, "r²SCAN-D4": -10.1, "LC-ωPBE-D3(BJ)": -12.5, "CCSD(T)": -14.7, "ωB97M-V in C-PCM": -14.3}}, {"celsius": 160, "barrier_by_ωB97M-V_kJ_per_mol": 187.7, "log10_of_the_rate_per_second_in_pure_water": {"ωB97M-V": -9.7, "PBE0-D3(BJ)": -9.1, "r²SCAN-D4": -7.4, "LC-ωPBE-D3(BJ)": -9.4, "CCSD(T)": -11.2, "ωB97M-V in C-PCM": -10.8}}], "another_path": {"mechanism": "associative: the centre takes a new group, and the bond breaks afterwards", "points": ["the reactants' complex", {"point": "saddle 3", "what": "Between the two ends of its descents, Si2–O6 forms and H15 moves from O6 to O9.", "unstable_mode_per_cm": "74i", "that_mode_mostly_changes": ["Si2–O6", "O9–H15"], "free_energy_at_25_C_kJ_per_mol": {"ωB97M-V": 66.3, "PBE0-D3(BJ)": 68.5, "r²SCAN-D4": 63.7, "LC-ωPBE-D3(BJ)": 67.1, "CCSD(T)": 70.9, "ωB97M-V in C-PCM": 71.2}, "energy_without_thermal_terms_by_ωB97M-V_kJ_per_mol": 25.2, "centre": "Si2", "centre's_charge": 1.9, "centre's_neighbours": [{"atoms": "Si2–C5", "group": "CH₃, which leaves", "length_ang": 1.852, "bond_order": 0.78, "charge": -0.95}, {"atoms": "Si2–O1", "group": "OH", "length_ang": 1.696, "bond_order": 0.69, "charge": -0.93, "hydrogen_bonds_accepted": 0, "angle_from_the_leaving_atom": 107}, {"atoms": "Si2–F3", "group": "F", "length_ang": 1.658, "bond_order": 0.57, "charge": -0.61, "hydrogen_bonds_accepted": 0, "angle_from_the_leaving_atom": 111}, {"atoms": "Si2–F4", "group": "F", "length_ang": 1.679, "bond_order": 0.54, "charge": -0.6, "hydrogen_bonds_accepted": 1, "angle_from_the_leaving_atom": 109}, {"atoms": "Si2–O6", "group": "OH₂", "length_ang": 1.939, "bond_order": 0.39, "charge": -0.71, "hydrogen_bonds_accepted": 0, "angle_from_the_leaving_atom": 98}], "other_changing_bonds": [{"atoms": "O6–H15", "length_ang": 1.033, "bond_order": 0.64}, {"atoms": "O9–H15", "length_ang": 1.523, "bond_order": 0.2}], "other_imaginary_modes_counted_as_real_per_cm": ["22i", "4i"]}, {"point": "intermediate 2", "what": "an adduct", "molecules": "SiCH₅O₂F₂⁻ + H₃O⁺ + 2 H₂O", "free_energy_at_25_C_kJ_per_mol": {"ωB97M-V": 53.9, "PBE0-D3(BJ)": 52.0, "r²SCAN-D4": 43.9, "LC-ωPBE-D3(BJ)": 53.6, "CCSD(T)": 63.6, "ωB97M-V in C-PCM": 62.2}, "energy_without_thermal_terms_by_ωB97M-V_kJ_per_mol": -6.6, "centre": "Si2", "centre's_charge": 1.86, "centre's_neighbours": [{"atoms": "Si2–C5", "group": "CH₃, which leaves", "length_ang": 1.868, "bond_order": 0.78, "charge": -0.93}, {"atoms": "Si2–O1", "group": "OH", "length_ang": 1.695, "bond_order": 0.68, "charge": -0.88, "hydrogen_bonds_accepted": 1, "angle_from_the_leaving_atom": 122}, {"atoms": "Si2–F3", "group": "F", "length_ang": 1.748, "bond_order": 0.47, "charge": -0.67, "hydrogen_bonds_accepted": 0, "angle_from_the_leaving_atom": 92}, {"atoms": "Si2–F4", "group": "F", "length_ang": 1.748, "bond_order": 0.45, "charge": -0.64, "hydrogen_bonds_accepted": 1, "angle_from_the_leaving_atom": 94}, {"atoms": "Si2–O7", "group": "OH", "length_ang": 1.712, "bond_order": 0.65, "charge": -0.85, "hydrogen_bonds_accepted": 1, "angle_from_the_leaving_atom": 121}]}, {"point": "saddle 4", "what": "Between the two ends of its descents, Si2–C5 breaks, H14 moves from O8 to O6, H20 moves from O6 to O9 and H21 moves from O9 to C5.", "unstable_mode_per_cm": "1216i", "that_mode_mostly_changes": ["O9–H21", "C5–H21"], "free_energy_at_25_C_kJ_per_mol": {"ωB97M-V": 166.1, "PBE0-D3(BJ)": 159.5, "r²SCAN-D4": 145.2, "LC-ωPBE-D3(BJ)": 163.0, "CCSD(T)": 178.5, "ωB97M-V in C-PCM": 173.1}, "energy_without_thermal_terms_by_ωB97M-V_kJ_per_mol": 117.3, "centre": "Si2", "centre's_charge": 1.93, "centre's_neighbours": [{"atoms": "Si2–C5", "group": "CH₄, which leaves", "length_ang": 2.045, "bond_order": 0.44, "charge": -0.89}, {"atoms": "Si2–O1", "group": "OH", "length_ang": 1.664, "bond_order": 0.73, "charge": -0.91, "hydrogen_bonds_accepted": 0, "angle_from_the_leaving_atom": 115}, {"atoms": "Si2–F3", "group": "F", "length_ang": 1.7, "bond_order": 0.51, "charge": -0.65, "hydrogen_bonds_accepted": 0, "angle_from_the_leaving_atom": 86}, {"atoms": "Si2–F4", "group": "F", "length_ang": 1.676, "bond_order": 0.51, "charge": -0.64, "hydrogen_bonds_accepted": 0, "angle_from_the_leaving_atom": 86}, {"atoms": "Si2–O7", "group": "OH", "length_ang": 1.672, "bond_order": 0.7, "charge": -0.87, "hydrogen_bonds_accepted": 1, "angle_from_the_leaving_atom": 126}], "other_changing_bonds": [{"atoms": "C5–H21", "length_ang": 1.327, "bond_order": 0.46}, {"atoms": "O9–H21", "length_ang": 1.324, "bond_order": 0.32}]}, "the products' complex"], "barrier_at_25_C_kJ_per_mol": {"ωB97M-V": 166.1, "PBE0-D3(BJ)": 159.5, "r²SCAN-D4": 145.2, "LC-ωPBE-D3(BJ)": 163.0, "CCSD(T)": 178.5, "ωB97M-V in C-PCM": 173.1}}, "net_reaction": {"about": "That bond's reaction with the neutral reagent, between separate molecules in the continuum with no explicit water, each at 1 mol/L but for water, which is pure. Against eight measured equilibria, ωB97M-V's net reactions are 28 kJ/mol (109%) too favourable for the four in which HF replaces a borate's OH, and 6 (47%) off on average for the rest.", "smiles": "C[Si](O)(F)F + O >> C + O[Si](O)(F)F", "free_energy_at_25_C_kJ_per_mol": {"ωB97M-V": -88.0, "PBE0-D3(BJ)": -82.9, "r²SCAN-D4": -93.2, "LC-ωPBE-D3(BJ)": -83.0, "CCSD(T)": -90.8, "ωB97M-V in C-PCM": -96.9}, "energy_without_thermal_terms_by_ωB97M-V_kJ_per_mol": -77.3}, "other_saddles_or_held_points": {"about": "These are the structures' own B3LYP-D4 energies, with no thermal terms, above the reactants' complex. None is on the paths above.", "list": [{"between": ["the reactants' complex", "the products' complex"], "is_a_saddle": true, "energy_kJ_per_mol": 178.1, "changing_bonds_ang": ["Si–C 2.05", "C–H 1.34", "O–H 1.31"]}]}, "starts_in_the_search": 8703, "series": ["Si–CH₃, with OH or F on the centre, in which what changes is the number of F groups on the centre", "Si(OH)F₂–CH₃ with each etchant"], "structures_ang": {"the separate cluster": ["C -0.295 -0.477 1.139", "Si 0.006 0.411 -0.424", "O 0.866 -0.481 -1.469", "F 0.760 1.815 -0.174", "F -1.375 0.869 -1.122", "H -0.881 0.151 1.828", "H 0.661 -0.735 1.622", "H -0.852 -1.408 0.948", "H 1.111 -0.146 -2.347"], "the reactants' complex": ["O 0.119 -0.712 1.557", "Si -0.941 0.497 1.726", "F -0.080 1.776 2.200", "F -1.873 0.198 3.011", "C -1.977 0.894 0.274", "O 1.458 1.314 -1.440", "O 2.668 0.103 0.714", "O -0.020 -0.758 -2.436", "O -0.208 -2.441 -0.336", "H 1.844 -0.212 1.146", "H -2.677 1.712 0.506", "H -2.558 0.009 -0.031", "H -1.341 1.199 -0.570", "H 0.876 2.005 -1.090", "H 0.481 -1.112 -3.186", "H 1.927 0.948 -0.649", "H 3.077 0.702 1.357", "H 0.519 0.006 -2.102", "H -0.164 -1.872 -1.153", "H -1.094 -2.833 -0.341", "H -0.036 -1.422 0.845"], "saddle 1": ["O 1.637 -0.287 0.297", "Si 1.536 -0.713 -1.286", "F 3.108 -0.857 -1.707", "F 1.090 -2.253 -1.461", "C 0.798 0.485 -2.460", "O -1.204 -1.721 2.062", "O -0.108 0.841 2.133", "O -1.042 -0.795 -0.623", "O -1.773 1.830 0.163", "H 2.501 -0.398 0.726", "H 0.206 1.243 -1.928", "H 1.597 0.990 -3.024", "H 0.137 -0.031 -3.172", "H -0.890 -0.823 2.307", "H -2.114 -1.770 2.392", "H 0.367 1.314 2.833", "H 0.581 0.520 1.506", "H -1.369 0.114 -0.452", "H -1.131 -1.238 0.248", "H -2.686 1.913 0.475", "H -1.243 1.636 0.971"], "intermediate 1": ["O 1.527 0.051 0.338", "Si 1.160 -0.654 -1.135", "F 2.790 -0.895 -1.538", "F 0.899 -2.275 -1.116", "C 0.705 0.344 -2.634", "O -1.194 -1.767 1.766", "O -0.137 0.705 2.404", "O -0.708 -0.580 -0.575", "O -1.522 1.812 0.282", "H 2.477 0.164 0.495", "H 0.001 1.153 -2.386", "H 1.592 0.778 -3.117", "H 0.204 -0.311 -3.366", "H -0.916 -0.951 2.241", "H -2.134 -1.879 1.976", "H 0.315 1.069 3.180", "H 0.568 0.511 1.738", "H -1.056 0.336 -0.368", "H -0.929 -1.122 0.238", "H -2.482 1.887 0.401", "H -1.161 1.624 1.177"], "saddle 2": ["O 0.716 0.940 2.907", "Si 0.102 0.826 1.358", "F -0.911 2.144 1.636", "F 1.255 -0.344 0.896", "C 1.015 2.027 -0.031", "O -0.683 0.956 -1.684", "O -1.191 -0.167 1.069", "O 0.073 -1.487 -2.200", "O -0.719 -2.762 0.107", "H 1.421 0.306 3.098", "H 1.579 2.237 0.900", "H 1.788 1.668 -0.725", "H 0.613 3.006 -0.323", "H -1.503 -3.333 0.064", "H -0.423 0.003 -1.913", "H -0.976 -1.078 0.778", "H 0.056 1.356 -0.684", "H -1.611 0.921 -1.397", "H -0.215 -2.035 -1.430", "H -0.346 -1.888 -2.977", "H -0.041 -3.296 0.551"], "the products' complex": ["O 0.739 1.047 -1.775", "Si 0.383 -0.398 -2.359", "F 1.750 -1.239 -2.388", "F -0.018 -0.306 -3.911", "C 2.098 -0.446 1.080", "O -0.805 -1.223 -1.667", "O -1.162 -1.606 0.943", "O -0.972 2.463 -0.433", "O -1.559 1.022 1.784", "H 0.071 1.602 -1.255", "H 2.508 -0.656 2.079", "H 2.870 0.025 0.455", "H 1.776 -1.388 0.612", "H -0.892 -1.359 -0.684", "H 1.237 0.230 1.169", "H -0.396 -2.015 1.378", "H -1.902 -2.214 1.106", "H -0.579 3.299 -0.138", "H -1.203 1.971 0.400", "H -1.461 0.075 1.537", "H -2.481 1.117 2.066"], "saddle 3": ["O 0.118 1.593 -3.155", "Si 0.589 0.602 -1.861", "F 2.158 0.697 -2.388", "F -0.417 1.424 -0.796", "C -0.134 -1.073 -2.180", "O 1.493 0.193 -0.195", "O 0.862 0.104 4.125", "O -2.320 0.169 0.848", "O 0.107 -0.880 1.664", "H -0.791 1.919 -3.097", "H -1.189 -0.969 -2.482", "H -0.088 -1.736 -1.304", "H 0.401 -1.560 -3.011", "H 2.318 -0.310 -0.289", "H 0.947 -0.227 0.574", "H 0.267 -0.148 4.849", "H 0.875 1.074 4.148", "H -1.846 0.680 0.166", "H -2.873 -0.455 0.352", "H -0.815 -0.581 1.479", "H 0.338 -0.518 2.553"], "intermediate 2": ["O 0.261 -1.188 1.433", "Si -0.325 0.387 1.214", "F -1.736 0.007 2.173", "F 1.021 0.657 0.131", "C 0.146 1.798 2.345", "O -0.715 -0.704 -2.238", "O -1.347 0.632 -0.138", "O 1.455 0.644 -2.529", "O 0.209 -2.670 -0.881", "H -0.276 -1.699 2.057", "H 0.172 1.455 3.391", "H 1.116 2.250 2.097", "H -0.626 2.584 2.289", "H -0.350 -1.561 -1.793", "H 0.117 -0.186 -2.531", "H -1.060 -0.149 -1.443", "H -2.287 0.552 0.084", "H 1.435 0.800 -1.558", "H 1.364 1.519 -2.938", "H 1.104 -2.933 -1.149", "H 0.319 -2.195 -0.016"], "saddle 4": ["O 2.402 1.220 1.623", "Si 1.306 0.324 0.748", "F 2.359 -0.998 0.571", "F 0.101 1.461 1.007", "C 0.143 -0.943 1.854", "O -2.541 0.109 -1.325", "O 1.212 0.572 -0.902", "O -0.738 1.906 -2.250", "O -0.775 -1.636 -0.495", "H 3.275 0.811 1.714", "H 0.806 -0.465 2.604", "H -0.870 -0.668 2.177", "H 0.352 -2.014 1.986", "H -1.969 0.824 -1.713", "H -1.239 -2.443 -0.216", "H 0.015 1.497 -1.757", "H 1.760 -0.015 -1.443", "H -0.827 2.800 -1.886", "H -3.091 -0.210 -2.057", "H -1.488 -0.997 -0.825", "H -0.193 -1.137 0.584"]}, "run_times": ["search by a learned potential (OrbMol-v2) plus a model of solvation, 2 runs (12 to 21 atoms): 287 to 1,408 s each on 16 vCPUs (AMD EPYC).", "convergence of saddles, with the descents to their ends, by B3LYP-D4 in C-PCM water, in PySCF, 5 runs (21 atoms): 335 to 587 s each on 8 vCPUs (AMD EPYC, Intel Xeon).", "relaxation of the lowest candidates by B3LYP-D4 in C-PCM water, in PySCF, 4 runs (21 atoms): 215 to 246 s each on 8 vCPUs (AMD EPYC, Intel Xeon).", "vibrations by B3LYP-D4 in C-PCM water, in PySCF, 8 runs (21 atoms): 289 to 462 s each on 16 vCPUs (AMD EPYC, Intel Xeon).", "search by a learned potential (OrbMol-v2) plus a model of solvation, 4 runs (3 to 9 atoms): 10 to 171 s each on 4 vCPUs (AMD EPYC).", "relaxation of the lowest candidates by B3LYP-D4 in C-PCM water, in PySCF, 5 runs (3 to 12 atoms): 17 to 133 s each on 4 vCPUs (AMD EPYC, Intel Xeon).", "vibrations by B3LYP-D4 in C-PCM water, in PySCF, 5 runs (3 to 12 atoms): 7 to 235 s each on 4 vCPUs (AMD EPYC, Intel Xeon).", "def2-TZVPD single points in PySCF, in four functionals in SMD water, and in ωB97M-V also in C-PCM and a vacuum, 13 runs (3 to 21 atoms): 18 to 462 s each on 4 vCPUs (AMD EPYC, Intel Xeon)."]}